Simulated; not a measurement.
{"formula": "Sr6PtAs2N", "space_group": "P2_1/c", "property": "electric field gradients and quadrupole couplings", "method": {"name": "r²SCAN+rVV10", "program": "dft", "known_error": "In our tests on 74 crystals, none a known magnet or with a U, 83 quadrupole couplings lay typically 10% from the measured ones, but small ones can be far off, and in four salts with nearly degenerate d orbitals Fe's Mössbauer splittings were mostly 1.6 to 3 times too large."}, "notes": ["The gradients are for atoms at rest. Vzz is the tensor's principal value of largest size. A coupling is the size of eQVzz/h, for the isotope's tabulated quadrupole moment Q (Stone, IAEA, INDC(NDS)-0833, 2021). A site's number counts its element's sites in the structure's order.", "Spin–orbit coupling is left out, which can move the gradients at and beside Pt. In our tests it moved some heavy elements' by next to nothing, and Bi's in Bi₂Se₃ by over half.", "The gradients are those of the magnetic state, whose order, uneven filling of the orbitals or slight distortion can give a site a gradient or an asymmetry that the structure's symmetry forbids. Where it makes a site's atoms differ, the largest is given. An NQR line leaves out the hyperfine field of that order, which would split it.", "The remaining notes are on the crystal's structure and ground state.", "r²SCAN+rVV10 can choose the wrong magnetic order, or give one to a crystal that really has none."], "caution": "Some of these results are doubtful; see the notes after them.", "values": {"sites": {"Sr1": {"Vzz_1e21_V_per_m2": -9.11, "asymmetry": 0.22, "isotope": "87Sr", "quadrupole_coupling_size_MHz": 67.2, "highest_NQR_line_MHz": 11.2}, "Sr2": {"Vzz_1e21_V_per_m2": -8.94, "asymmetry": 0.11, "isotope": "87Sr", "quadrupole_coupling_size_MHz": 65.9, "highest_NQR_line_MHz": 11.0}, "Sr3": {"Vzz_1e21_V_per_m2": 8.71, "asymmetry": 0.75, "isotope": "87Sr", "quadrupole_coupling_size_MHz": 64.2, "highest_NQR_line_MHz": 10.2}, "Pt": {"Vzz_1e21_V_per_m2": null}, "As": {"Vzz_1e21_V_per_m2": -4.08, "asymmetry": 0.91, "Vzz_axis": "at 14° to its shortest bond (to Sr)", "isotope": "75As", "quadrupole_coupling_size_MHz": 30.7, "highest_NQR_line_MHz": 17.3}, "N": {"Vzz_1e21_V_per_m2": -1.39, "asymmetry": 0.85, "isotope": "14N", "quadrupole_coupling_size_MHz": 0.686, "highest_NQR_line_MHz": 0.66}}}, "structure": {"cell": {"a": 7.193, "b": 7.907, "c": 12.512, "beta": 124.12}, "sites": [["Sr", "4e", 0.1408, 0.1737, 0.4392], ["Sr", "4e", 0.2721, 0.7083, 0.4396], ["Sr", "4e", 0.3921, 0.0457, 0.2676], ["Pt", "2a", 0, 0, 0], ["As", "4e", 0.2157, 0.0892, 0.7505], ["N", "2d", 0.5, 0, 0.5]], "relaxed_in": "r²SCAN+rVV10", "starting_structure": "a calculated one from the Alexandria database"}, "ground_state": {"method": "r²SCAN+rVV10", "program": "dft", "energy_above_hull_meV_per_atom": 85, "magnetic_order": "ferromagnetic", "kind_of_order_is_decided_in_this_method": false}, "notes_on_the_results": {"notes": ["In 10²¹ V/m², Vzz comes out as −20.8 (asymmetry 0.31) at Pt. That isn't given as a value, since it's what is left of large parts that cancel, on which our codes have disagreed.", "By Löwdin's projections, As's p orbital along the axis of Vzz holds 1.36 electrons, and the two across it 1.33 each on average. These counts move charge from anions to cations, so they compare only between sites with like neighbours, and to about 0.03 electron. In our tests an imbalance of under 0.2 electron followed the gradient poorly.", "Where the asymmetry is near 1, Vzz's sign and axis say little.", "The remaining notes are on the crystal's structure and ground state.", "The magnetic order is undecided, since a rougher run with opposed spins, which are slight within the atomic spheres, ended near or below parallel spins and wasn't followed up.", "In r²SCAN+rVV10, a gap as narrow as this crystal's is often half the real one, or less."]}, "run_times": {"this_property": ["r²SCAN+rVV10 single point with electric field gradients (20 atoms, 72 k-points, spin-polarised): 79 s on 16 vCPUs (Intel Xeon).", "r²SCAN+rVV10 single point (20 atoms, 72 k-points, spin-polarised): 94 s on 16 vCPUs (Intel Xeon).", "Together these used 46 vCPU-minutes."]}}